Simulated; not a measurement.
{"formula": "Y2MgIr", "space_group": "P4/mmm", "property": "orbital make-up of the electronic states", "method": {"name": "r²SCAN, with Löwdin's projections of the states", "program": "our DFT code", "known_error": "In our tests on 61 crystals, our DFT code and VASP agreed within 0.05 eV on a centre and 1 point on a share nine times in ten, but another choice of orbitals often changes a share by 10 to 60% of itself, and typically moves a centre by 0.1 eV, or by 0.3 for an early metal's d and 0.7 for a metal's p."}, "notes": ["Our DFT code projects the states on free atoms' orbitals, made orthogonal by Löwdin's method, and our own script averages over energy, so counts and shares are approximate.", "A shell's centre is the mean energy of the middle 80% of its filled states, over all its element's atoms, and its marks are the means around their 10% and 90% points. Its count includes its share of the bonds, so a formally empty shell has one too.", "Energies are from the Fermi level, and states are counted down to −12 eV, or −17 for Y 4d. A shell may have gaps between its marks, so its centre is a mean and needn't be a level. Weight in a distant band can pull a mark far out, and the centre too.", "Densities of states are of both spins, and are converged to about 5%, except beside narrow peaks and in dips. Those at the Fermi level are averaged over about 0.1 eV, so beside a steep edge they take in its tail.", "The rest of the states lies in shells that aren't named, such as most elements' outer s, or in no orbital, as between the atoms. Most metals' empty p shells aren't projected on, so their neighbours' counts and shares take in part of that weight.", "The d shell of Y is wide enough to take in part of the neighbours' states, so its weight in the filled states and at the Fermi level can be too high.", "These states are calculated without spin–orbit coupling, which would split Ir 5d."], "structure": {"cell": {"a": 3.504, "c": 7.816}, "sites": [["Y", "2g", 0, 0, 0.2924], ["Mg", "1c", 0.5, 0.5, 0], ["Ir", "1d", 0.5, 0.5, 0.5]], "relaxed_in": "r²SCAN", "starting_structure": "a calculated one from the Alexandria database"}, "values": {"filled_shells": {"Y 4d": {"electrons_per_atom": 2.2, "centre_eV": -2.13, "lower_mark_eV": -3.9, "upper_mark_eV": -0.3}, "Ir 5d": {"electrons_per_atom": 8.1, "centre_eV": -2.61, "lower_mark_eV": -3.6, "upper_mark_eV": -1.4}}, "states_at_the_fermi_level_per_eV_per_atom": 0.67, "mean_states_per_eV_per_atom_in_ranges_from_the_fermi_level": {"−1.5 to 0 eV": 0.57, "−0.3 to 0 eV": 0.8, "0 to 0.3 eV": 0.55, "0 to 1.5 eV": 0.73}, "shares_at_the_fermi_level_percent": {"Y 4d": 49, "Ir 5d": 23, "the rest": 28}, "states_at_the_fermi_level_per_eV_per_atom_of_its_element": {"Y 4d": 0.66, "Ir 5d": 0.63}}, "ground_state": {"method": "r²SCAN", "program": "our DFT code", "energy_above_hull_meV_per_atom": 73, "magnetic_order": "none"}, "notes_on_the_results": {"notes": ["Within 1.5 eV of the Fermi level the density of states, per eV and atom and averaged over about 0.1 eV, is highest (1.25) at the upper end of that range. Within 1.5 eV of the Fermi level it is lowest (0.38) at −1.35 eV."]}, "run_times": {"this_property": ["Our DFT code, r²SCAN single point with density of states (4 atoms, 500 k-points, 3,249-point k-mesh for the density of states): 21 s on 4 vCPUs (AMD EPYC)."]}}